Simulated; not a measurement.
{"series": "the step X–H → H in one of that atom's back bonds, in a cell of charge −1 (X is the site's own atom), at the dangling bonds in a stack of SiO₂ on strained Si₀.₇₅Ge₀.₂₅(110)", "what_changes": "the site", "about": "These values are gathered from the members' own records, and the series may have further members that aren't given here. A pair of members is compared in the methods that have both. The methods disagree on it if two put it in opposite orders, each by more than any stated margin, and it's otherwise too close to tell if one is within that margin. Signs are counted likewise. A percentage is null where the mean size is within the margin. Agreement between methods doesn't show that they're right.", "quantities": [{"quantity": "the barrier from the start, in eV", "methods_and_checks": ["Plane-wave PAW DFT, with waves that fade out about a cutoff of 510 eV and end at 561, the one k-point (¼, ¼, ¼) and 0.01 eV of Gaussian smearing. A learned potential proposed each route, and r²SCAN and HSE06 each relaxed its ends and its elastic band, unless a member's note says otherwise. The other hybrids are single points on HSE06's path, and the other functionals on r²SCAN's. Each member has its own lowest route, so the partner atoms can differ, as well as what the series changes. A route has a start and an end. Each is this route's own local minimum, with the reactants or the products side by side, and their lowest form can lie well under it. Against 10 measured activation energies of H₂'s reaction with dangling bonds and of the H's loss, with zero-point terms, HSE06 was 0.35 eV off on average (16% of their size). That missed our marks, but beat predicting no change between like cases. The others' mean misses were: HISS 0.36 eV (17%), r²SCAN 0.39 eV (18%). At the Si and Ge of a channel, its barriers counted from H₂ in the gas were on average 0.33 eV too low (21%), and its energies to free an H atom 0.48 eV too high (18%). Some of the measured barriers count from H₂ dissolved in the oxide, which could move that first error by 0.1 eV (6%) either way. Those are all in Si, SiGe, SiC or SiO₂, and no other material's, passivant's or step's energy was checked."], "members": [{"member": "a dangling bond on Si, backed by three Si (a centre of the Pb family), at H124, 0.7 Å into the Si₀.₇₅Ge₀.₂₅ from interface 2, strained Si₀.₇₅Ge₀.₂₅(110) under SiO₂", "note": "In r²SCAN the end lies under 0.03 eV below the top, and so is hardly a minimum. The hybrids' values are single points on r²SCAN's path. In HSE06, HISS and r²SCAN throughout the step a carrier stays in the stack's own bands, or on atoms further from the site, so the reacting atoms have another charge than the cell's, and the energies have no correction.", "HSE06": 1.99, "HISS": 2.15, "r²SCAN": 1.92}, {"member": "a dangling bond on Si, backed by two O and one Si, at H123, 1.4 Å into the amorphous SiO₂ from interface 1, strained Si₀.₇₅Ge₀.₂₅(110) under SiO₂", "note": "In HSE06 and r²SCAN H232 ends on Si113 alone, and not midway in a bond. In r²SCAN the program warned that an end may lie above its minimum, which would make the barrier from it too low. In r²SCAN another route's start, with the reactants placed otherwise, lies 2.01 eV under this one's, so the barrier from there is that much higher.", "HSE06": 0.25, "HISS": 0.35, "r²SCAN": 0.23}], "agreement": {"margin": 0.05, "all methods": {"on_each_member's_sign": {"agree": 2, "disagree": 0}, "on_each_pair's_order": {"agree": 1, "disagree": 0}}, "HISS against HSE06": {"on_each_member's_sign": {"agree": 2, "disagree": 0}, "on_each_pair's_order": {"agree": 1, "disagree": 0}, "mean_difference": 0.13, "mean_absolute_difference_as_percent_of_the_mean_size": 11.6, "mean_absolute_difference_in_changes_between_members_as_percent_of_their_mean_size": 3.4}, "r²SCAN against HSE06": {"on_each_member's_sign": {"agree": 2, "disagree": 0}, "on_each_pair's_order": {"agree": 1, "disagree": 0}, "mean_difference": -0.045, "mean_absolute_difference_as_percent_of_the_mean_size": 4.0, "mean_absolute_difference_in_changes_between_members_as_percent_of_their_mean_size": 2.9}}}]}